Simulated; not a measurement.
{"formula": "Y3BSe2", "space_group": "Fddd", "property": "band gap", "method": {"name": "HSE06, without phonons or spin–orbit coupling", "program": "dft", "known_error": "In our tests HSE06 closed several narrow gaps, of up to 0.3 eV, and an optical one of 0.75 eV. A zero can also be false where the real crystal has a lower symmetry."}, "notes": ["The calculation keeps the crystal's symmetry, so it could miss a gap that needs orbitals or charges to order, or atoms to pair."], "caution": "The crystal's structure or ground state is in some doubt; see the notes after the results.", "structure": {"origin_choice": 2, "cell": {"a": 8.081, "b": 11.339, "c": 23.801}, "sites": [["Y", "16e", 0.3411, 0.125, 0.125], ["Y", "32h", 0.1098, 0.3593, 0.2147], ["B", "16g", 0.125, 0.125, 0.0412], ["Se", "16g", 0.125, 0.125, 0.3786], ["Se", "16g", 0.125, 0.125, 0.5453]], "relaxed_in": "r²SCAN", "starting_structure": "a calculated one from the Alexandria database"}, "values": {"band_gap_eV": 0.0}, "ground_state": {"method": "r²SCAN", "program": "dft", "energy_above_hull_meV_per_atom": 15, "band_gap_eV": 0.0, "magnetic_order": "none"}, "notes_on_the_results": {"notes": ["The valence and conduction bands overlap, by at least 0.03 eV.", "The remaining notes are on the crystal's structure and ground state.", "The ground state's bands, in r²SCAN, touch or overlap only slightly, and that functional can close a real gap."]}, "run_times": {"this_property": ["HSE06 single point with band energies (24 atoms, 32 k-points, bands at 8 k-points): 48 s on 32 vCPUs (Intel Xeon)."]}}